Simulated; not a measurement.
{"formula": "Lu2MgGe2", "space_group": "P4/mbm", "property": "electric field gradients and quadrupole couplings", "method": {"name": "r²SCAN", "program": "dft", "known_error": "In our tests on 74 crystals, 83 quadrupole couplings of various elements lay typically 10% from the measured ones, and within 25% four times in five, though small ones can be far off."}, "notes": ["The gradients are for atoms at rest. Vzz is the tensor's principal value of largest size. A coupling is the size of eQVzz/h, for the isotope's tabulated quadrupole moment Q (Stone, IAEA, INDC(NDS)-0833, 2021).", "Spin–orbit coupling is left out, which can move the gradients at and beside Lu. In our tests it moved some heavy elements' by next to nothing, and Bi's in Bi₂Se₃ by over half."], "caution": "Some of these results are doubtful; see the notes after them.", "values": {"sites": {"Lu": {"Vzz_1e21_V_per_m2": -6.09, "asymmetry": 0.91, "isotope": "175Lu", "quadrupole_coupling_size_MHz": 514, "highest_NQR_line_MHz": 100}, "Mg": {"Vzz_1e21_V_per_m2": -0.31, "asymmetry": 0.0, "Vzz_axis": "along c", "isotope": "25Mg", "quadrupole_coupling_size_MHz": 1.51, "highest_NQR_line_MHz": 0.453}, "Ge": {"Vzz_1e21_V_per_m2": 9.74, "asymmetry": 0.71, "isotope": "73Ge", "quadrupole_coupling_size_MHz": 46.2, "highest_NQR_line_MHz": 7.37}}}, "structure": {"cell": {"a": 7.101, "c": 4.137}, "sites": [["Lu", "4g", 0.1773, 0.6773, 0], ["Mg", "2b", 0, 0, 0.5], ["Ge", "4h", 0.3753, 0.8753, 0.5]], "relaxed_in": "r²SCAN", "starting_structure": "a calculated one from the Materials Project"}, "ground_state": {"method": "r²SCAN", "program": "dft", "energy_above_hull_meV_per_atom": 0, "magnetic_order": "none"}, "notes_on_the_results": {"notes": ["At Lu and Ge, a coarser mesh of k-points may change the gradient by up to a quarter, or by 0.04 × 10²¹ V/m² where it is small.", "Where the asymmetry is near 1, Vzz's sign and axis say little."]}, "run_times": {"this_property": ["r²SCAN single point with electric field gradients (10 atoms, 1,792 k-points): 25 s on 16 vCPUs (AMD EPYC).", "r²SCAN single point with electric field gradients (10 atoms, 882 k-points): 45 s on 4 vCPUs (AMD EPYC).", "Together these used 9.7 vCPU-minutes."]}}